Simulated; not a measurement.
{"formula": "ZrNiGe", "space_group": "P2_1/m", "property": "Bader charges", "method": {"name": "r²SCAN, with Bader's analysis of the density", "program": "our DFT code", "known_error": "In our tests on over 100 crystals, our DFT code's and VASP's mean charges of an element differed by 0.01 e in the median, and by about 0.3 e at most, in perchlorates, where our DFT code's match a calculation with all the electrons."}, "notes": ["Sites are numbered by element in the order of the structure's list, and are given only where an element's atoms differ by 0.05 e or more.", "A Bader charge is not an oxidation state: in a salt it's usually smaller, and in an alloy it also counts how the atoms share the space.", "Our own script averages the atoms' charges, and gives any maximum of the density on a bond between two like atoms of a non-metal or metalloid to those atoms.", "Electrons between the atoms, as in an electride, count as an atom's unless the density has a maximum there."], "caution": "The crystal's structure or ground state is in some doubt; see the notes after the results.", "values": {"mean_charges_e": {"Zr": 1.54, "Ni": -0.48, "Ge": -1.06}, "charges_of_unlike_sites_e": {"Ni1": -0.43, "Ni2": -0.53, "Ni3": -0.49, "Ge1": -0.91, "Ge2": -1.21, "Ge3": -1.06}, "mean_basin_volumes_Å3": {"Zr": 14.0, "Ni": 13.9, "Ge": 18.6}}, "structure": {"cell": {"a": 6.467, "b": 3.9, "c": 11.069, "beta": 90.04}, "sites": [["Zr", "2e", 0.0133, 0.25, 0.2997], ["Zr", "2e", 0.5148, 0.25, 0.3733], ["Zr", "2e", 0.6642, 0.25, 0.0742], ["Ni", "2e", 0.0041, 0.25, 0.9105], ["Ni", "2e", 0.1441, 0.25, 0.542], ["Ni", "2e", 0.6493, 0.25, 0.7935], ["Ge", "2e", 0.2324, 0.25, 0.0918], ["Ge", "2e", 0.2747, 0.25, 0.7527], ["Ge", "2e", 0.7686, 0.25, 0.5746]], "relaxed_in": "r²SCAN", "starting_structure": "a calculated one from the Alexandria database"}, "ground_state": {"method": "r²SCAN", "program": "our DFT code", "energy_above_hull_meV_per_atom": 42, "magnetic_order": "none"}, "notes_on_the_results": {"notes": ["The remaining notes are on the crystal's structure and ground state.", "The crystal lies 42 meV per atom above another structure of this formula, one built by analogy with a form of ZrNiSn, in space group F-43m.", "Another structure of this formula, one from the Materials Project in space group Pnma, lies 9 meV per atom below the crystal."]}, "run_times": {"this_property": ["Our DFT code, r²SCAN single point with Bader charges (18 atoms, 324 k-points): 64 s on 16 vCPUs (Intel Xeon)."]}}